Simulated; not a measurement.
{"step": "Mo(acac)2* + O* → Mo(acac)* + CH3C(O)2CHC(CH3)O*", "abbreviations": {"acac": "acetylacetonate, C5H7O2"}, "face": "Mo(110)", "about": "Part of a network of reactions for the thermal atomic layer deposition of Mo on itself. The slab was cut from the crystal at rev-vdW-DF2's lattice (a = 3.149 Å), and is 6.7 Å thick, with its lowest 50% of atoms held. In rev-vdW-DF2's tests of this slab with Cl, CO and an adatom, a finer k-mesh than the energies' moved an energy of adsorption by up to 0.03 eV (1.5%), a wider cell (where the site was the same) by 0.02 eV (0.8%), and more held layers by 0.02 eV (0.9%), where the percentages are of those energies' mean size. ", "method": "Plane-wave PAW DFT in our DFT code. rev-vdW-DF2 made the structures and vibrations, from starts that learned potentials proposed, and r²SCAN+rVV10, optB88-vdW and RPBE are single points on those structures. optB88-vdW is close kin to rev-vdW-DF2, so their agreement shows little, and RPBE has no dispersion, so it binds large fragments too weakly. A star marks what is adsorbed. Each fragment is alone in its cell on a clean face, where a film that grows is crowded and rough. Energies are electronic, with no zero-point energy unless they say so. The slab is Mo100, with its lowest 50 atoms held, in a cell of 1.75 nm² by 25 Å, with a dipole correction. Its k-mesh is 2×2 shifted for structures and 3×3 for energies, which are extrapolated from a Gaussian smearing of 0.2 eV. Each energy had a search for lower electronic states. rev-vdW-DF2's also tested for a magnet, and the other methods have spin only where it found one. Wavenumbers are with the slab held still, so by the reduced mass the stretch of a bond to one of its atoms is too low, by up to about half where that atom is much the lighter. Reactants and products are each at their lowest found, and apart, from runs that aren't among those timed here. Atoms count as bonded within 1.22 times the sum of their covalent radii plus 0.1 Å, and hollows of different stacking aren't told apart.", "search": "The learned potential PET-MAD began 64 scans, and refined the lowest, which it also tried at 24 other places. Another learned potential climbed from 32 copies of the lowest tops. DFT tried 1 of the lowest paths, and a lower one may exist. Moves between sites and conformers are taken to be faster than the step. One calculator jumped between all these structures, which is the likely cause of any warning on its trajectory's energy.", "known_errors": ["Against 15 barriers of small molecules on Ru, Rh, Ir and NiAl, derived from measurements (three are those of functionals that match molecular beams, one of them RPBE), the mean absolute error was 0.41 eV (46% of the mean size) in rev-vdW-DF2, 0.50 (55%) in r²SCAN+rVV10, 0.35 (39%) in optB88-vdW and 0.16 (18%) in RPBE. On average rev-vdW-DF2 put the 7 from the gas 0.56 eV (77%) too low, the 5 splittings on the surface 0.29 eV (31%) too low and the 3 recombinations 0.28 eV (22%) too high. In rev-vdW-DF2, 29 differences between them of over 0.2 eV (0.87 on average) were 58% off, and 86% had the right sign. So rev-vdW-DF2 missed our pass mark (0.2 eV and 25%, with differences under 50% off and 85% right in sign). RPBE met it. Trends between faces are barely tested. No measured case had a halogen, a precursor or a large ligand, or was on Mo or a silicide.", "In all 26 whole reactions that were checked against tabulated enthalpies (of metal halides, carbonyls and RuO₄), all four methods put the way from the gaseous precursor to the film too far uphill, by a mean 1.6 to 1.9 eV a molecule (47% to 57% of the mean size). Their spread doesn't show this error, and how it's shared among the steps is unknown.", "A random 162 steps were searched again on PET-MAD alone, about three times as hard and from another seed. In rev-vdW-DF2 its top was over 0.1 eV lower (about 14% of a typical barrier) in 24, and that much higher in 11. Only 10 of the lower ones were converged saddles that lead to the products, and those were at most 0.5 eV lower.", "As a test of the program alone, VASP made r²SCAN+rVV10 single points on the same structures for 1099 steps of smaller fragments without spin. Its barriers differed from our DFT code's by a mean 0.004 eV (0.6% of their mean size), and by at most 0.03."], "outcome": "The top is a saddle that was converged on DFT's forces, with a negative curvature along its mode. DFT relaxations from its two sides gave the structures before and after it. Those could stop at 0.05 eV/Å, so either may be a shelf and no true minimum. It's the highest point of a path of several stages, not all of which DFT followed.", "top_above_the_reactants_eV": {"rev-vdW-DF2": 2.91, "r²SCAN+rVV10": 3.09, "optB88-vdW": 2.77, "RPBE": 2.73, "range": "0.36 eV, 13% of their mean size (0.32 eV without RPBE)"}, "reaction_energy_eV": {"rev-vdW-DF2": 1.64, "r²SCAN+rVV10": 1.69, "optB88-vdW": 1.5, "RPBE": 1.09, "range": "0.60 eV, 41% of their mean size (0.19 eV without RPBE)", "signs": "agree"}, "rates": {"about": "By transition-state theory, at kT/h over the highest in free energy of the top and the two sides, with no tunnelling, diffusion or count of equivalent paths. Where two fragments meet, a constant is per site, and is to be multiplied by both coverages. The adsorbate's atoms vibrate harmonically on a rigid slab, with imaginary modes and those under 50 cm⁻¹ raised to that, which understates the entropy of what is loosely bound.", "°C": [200, 300, 400], "forward": {"rev-vdW-DF2_zero_point_change_to_the_top_eV": 0.1, "rev-vdW-DF2_prefactor_over_the_top_at_300_°C_per_s": "4.6e+11", "log10_rate_constant_per_s": {"rev-vdW-DF2": [-20.4, -14.8, -10.9], "r²SCAN+rVV10": [-22.2, -16.3, -12.2], "optB88-vdW": [-18.8, -13.5, -9.8], "RPBE": [-18.5, -13.2, -9.6], "range": [3.7, 3.1, 2.6], "range_without_RPBE": [3.4, 2.8, 2.4]}}, "backward": {"rev-vdW-DF2_zero_point_change_to_the_top_eV": 0.01, "rev-vdW-DF2_prefactor_over_the_top_at_300_°C_per_s": "5.9e+11", "log10_rate_constant_per_s": {"rev-vdW-DF2": [-1.8, 0.6, 2.2], "r²SCAN+rVV10": [-3.1, -0.5, 1.3], "optB88-vdW": [-1.7, 0.6, 2.2], "RPBE": [-5.7, -2.7, -0.6], "range": [4.0, 3.3, 2.8], "range_without_RPBE": [1.4, 1.1, 0.9]}}}, "in_rev-vdW-DF2": {"apart": {"Mo(acac)2*": "Mo to 4 Mo; C to 1 Mo (×6); H to 1 Mo (×4); C to 3 Mo (×2); O to 1 Mo (×4)", "O*": "O to 3 Mo", "Mo(acac)*": "Mo to 4 Mo; C to 1 Mo (×2); O to 2 Mo; C to 2 Mo", "CH3C(O)2CHC(CH3)O*": "C to 2 Mo (×2); O to 2 Mo (×2); O to 3 Mo"}, "along_the_path": {"before": {"eV_against_the_top_on_the_structures_mesh": -0.03, "parting_Mo1–O7_Å": 2.33, "forming_C10–O30_Å": 1.47, "bonded": "Mo to 4 Mo; C to 1 Mo (×4); C to 2 Mo (×3); O to 2 Mo (×3); O to 1 Mo (×2)"}, "top": {"eV_against_the_top_on_the_structures_mesh": 0.0, "parting_Mo1–O7_Å": 2.66, "forming_C10–O30_Å": 1.47, "bonded": "Mo to 4 Mo; C to 1 Mo (×5); C to 2 Mo (×2); O to 2 Mo (×3); O to 1 Mo (×2)"}, "after": {"eV_against_the_top_on_the_structures_mesh": -0.15, "parting_Mo1–O7_Å": 3.67, "forming_C10–O30_Å": 1.46, "bonded": "Mo to 4 Mo; C to 2 Mo (×2); O to 3 Mo; C to 1 Mo (×4); O to 2 Mo (×3); O to 1 Mo"}}, "at_the_top": {"bonds_to_the_slab_Å": {"Mo1–Mo(s)": [2.5, 2.55, 2.6, 3.44], "C2–Mo(s)": [2.67], "C6–Mo(s)": [2.41, 2.42], "O7–Mo(s)": [2.08, 2.23], "C8–Mo(s)": [2.19], "C10–Mo(s)": [2.67], "O15–Mo(s)": [2.1, 2.13], "C20–Mo(s)": [2.3], "O21–Mo(s)": [2.16], "C22–Mo(s)": [2.53, 2.59], "C24–Mo(s)": [2.23], "O29–Mo(s)": [2.16], "O30–Mo(s)": [2.14, 2.15]}, "own_bonds_Å": {"C2–C6": 1.51, "C6–O7": 1.45, "C6–C8": 1.48, "C8–C10": 1.51, "C10–C11": 1.52, "C10–O15": 1.43, "C16–C20": 1.51, "Mo1–O21": 2.06, "C20–O21": 1.42, "C20–C22": 1.45, "C22–C24": 1.46, "C24–C25": 1.52, "Mo1–O29": 2.05, "C24–O29": 1.41, "C10–O30": 1.47}, "bader_charge_e": -3.17, "bader_charges_e": {"Mo1": 0.76, "C2": -0.02, "C6": 0.16, "O7": -1.06, "C8": -0.23, "C10": 0.86, "C11": 0.04, "O15": -1.06, "C16": 0.03, "C20": 0.27, "O21": -1.08, "C22": -0.2, "C24": 0.28, "C25": 0.04, "O29": -1.07, "O30": -1.05}, "work_function_eV": {"clean": 4.84, "with_it": 3.94}, "d_band_centre_of_the_bonded_atoms_when_clean_eV": -0.2, "largest_move_of_a_slab_atom_Å": 0.25, "wavenumbers_cm-1": "23 86 107 138 141 144 160 162 178 180 198 220 228 240 241 253 256 268 276 282 284 304 317 330 355 365 388 408 422 435 473 501 516 533 545 563 589 634 652 682 739 747 779 786 828 843 899 926 956 981 992 993 1005 1021 1023 1046 1096 1098 1145 1161 1179 1220 1309 1339 1341 1344 1346 1356 1372 1398 1408 1422 1423 1424 1426 1454 2594 2874 2888 2921 2930 2949 2964 3007 3008 3009 3025 3032 3038 3044", "structure_Å": "Mo1 0.00 0.00 1.99; C2 0.73 -4.47 2.70; H3 0.37 -3.85 3.54; H4 -0.21 -4.74 2.14; H5 1.17 -5.41 3.08; C6 1.74 -3.67 1.90; O7 1.24 -2.33 1.70; C8 3.17 -3.88 2.18; H9 3.35 -4.74 2.84; C10 4.18 -2.78 2.42; C11 4.46 -2.48 3.88; H12 3.53 -2.18 4.38; H13 5.19 -1.66 3.95; H14 4.87 -3.37 4.37; O15 3.78 -1.57 1.76; C16 -3.80 1.69 3.20; H17 -3.42 1.53 4.23; H18 -4.88 1.49 3.19; H19 -3.64 2.74 2.93; C20 -3.07 0.77 2.24; O21 -1.70 1.15 2.15; C22 -3.41 -0.63 2.26; H23 -4.38 -0.83 2.72; C24 -2.55 -1.81 2.18; C25 -2.97 -2.99 3.05; H26 -2.48 -3.92 2.72; H27 -2.67 -2.81 4.10; H28 -4.06 -3.14 3.01; O29 -1.15 -1.68 2.23; O30 5.45 -3.09 1.76; Mo(s) -1.33 0.85 0.05; Mo(s) -0.36 -1.88 0.22; Mo(s) 1.39 0.80 0.00; Mo(s) 2.41 -1.61 0.13; Mo(s) 0.42 -4.51 0.05; Mo(s) 3.10 -4.46 0.07; Mo(s) 5.08 -1.76 0.12; Mo(s) -4.07 0.75 0.17; Mo(s) -3.18 -1.81 0.04; Mo(s) 5.94 -4.37 0.11"}}, "notes": ["Whatever has over nine atoms other than H is in a wider cell than the rest. Each energy is taken against its own cell's clean slab."], "doubts": ["Some of these results are doubtful; see the notes after them."], "notes_on_the_results": {"doubts": ["On a rigid slab the saddle has no imaginary mode, so its lowest one is left out of the rates."]}, "run_times": ["a search for a fragment's poses with the learned potential PET-MAD (129 atoms): 1,182 s on 16 vCPUs (AMD EPYC).", "a search for a step's saddles with the learned potential PET-MAD (130 atoms): 4,774 s on 16 vCPUs (AMD EPYC).", "rev-vdW-DF2 search for a saddle and its ends in our DFT code, with the learned potential PET-MAD choosing the steps (130 atoms): 4,502 s on 16 vCPUs (Intel Xeon).", "rev-vdW-DF2 relaxation of a slab in our DFT code (100 atoms): 112 s on 16 vCPUs (AMD EPYC).", "rev-vdW-DF2 single point on a slab in our DFT code, with a search for lower electronic states, 2 runs (100 atoms): 64 to 610 s each on 16 vCPUs (AMD EPYC).", "r²SCAN+rVV10 single point on a slab in our DFT code, with a search for lower electronic states, 2 runs (100 to 130 atoms): 253 to 362 s each on 16 vCPUs (AMD EPYC).", "optB88-vdW single point on a slab in our DFT code, with a search for lower electronic states, 2 runs (100 to 130 atoms): 78 to 181 s each on 16 vCPUs (AMD EPYC).", "RPBE single point on a slab in our DFT code, with a search for lower electronic states, 2 runs (100 to 130 atoms): 63 to 301 s each on 16 vCPUs (AMD EPYC).", "searches for saddles and their ends with a learned potential, and not DFT (130 atoms): 12 s on one shared H100.", "a run of our DFT code that needed more memory (130 atoms): 1,336 s on 16 vCPUs (Intel Xeon).", "rev-vdW-DF2 single point on a slab in our DFT code, with a search for lower electronic states (130 atoms): 1,073 s on 32 vCPUs (Intel Xeon).", "rev-vdW-DF2 force constants of an adsorbate by finite differences in our DFT code, 5 runs (130 atoms): 1,301 to 2,924 s each on 16 vCPUs (AMD EPYC, Intel Xeon)."]}